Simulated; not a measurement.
{"kind": "the pinning of a ferroelectric domain wall by a point defect", "material": "ZrO₂", "phase": "the polar orthorhombic phase (Pca2₁), with its long axis a, its polar and spacer layers of oxygen stacked along b, and its polar axis c. Its non-polar parent is taken as the cubic fluorite", "condition": "on its own relaxed lattice", "wall": "180° wall on (100), with the tetragonal pattern kept and the polar layers in register", "domains": "B is A under the operation (−a,b,−c) about a cation's site of the cubic fluorite. The tetragonal pattern is the oxygen columns' alternating shift along a.", "route": "As the wall moves, each oxygen stays within its own tetrahedron of cations.", "defect": "La in place of Zr, with a charge of −1", "site": "at (0, 0, 0) of the non-polar parent's cell", "method": "Plane-wave PAW DFT at 0 K, with no applied field and no zero-point energy, in our DFT code, whose builds are named with the runs below. The main method is r²SCAN+rVV10, on whose forces the structures were relaxed. The periodic cell has 192 sites and two walls, and is 42 Å long. Its vectors are held at the clean cell's, midway through a step. The defect repeats every 7.2 Å along the wall, one to 51 Å², and every energy is for that area. A uniform background balances its charge, with no correction. Its images make a charged sheet, whose field can attract a wall that is more polarisable than a domain. One wall was put at 6 places, 2.6 Å apart. At each, the defect began on its own site, wherever the switching had carried that, and its diffusion wasn't searched. Deep in a domain the defect lies 11.9 Å or more from either wall. Each time DFT relaxed it, the learned potential PET-MAD then relaxed 11 shaken copies, and DFT tried the lowest other forms that it found, and those from the wall's other places, if any. PET-MAD also relaxed up to 10 starts each time with one nearby oxygen moved by about 1 Å. DFT tried up to three low forms from those, and any like forms from the other places, short of a hop, which lowered none of the structures. A wall's stated distance leaves out any slide or lean of under a fifth of a step. At its lowest place, the host's moves and any empty site count from a clean cell whose wall lies only about there, which can shift them by 0.1 Å or more. A climbing elastic band joins each place to the next. It began on the clean wall's path, and on another too where PET-MAD found a lower one from other orders of the moving rows. The values in r²SCAN, PBEsol, LDA and HSE06 are single points on the main method's structures, stretched to each one's own lattice, which tend to agree better than separate relaxations would. Our DFT code's energies are on a shifted 2×2×1 k-mesh, at a cutoff of 540 eV (510 in HSE06). Its search for lower electronic states was on for each of those points, which were closed shells, without spin.", "numerical_checks": "For 55 cases in AlN, GaN and ZnO, a cell of 1.5 or 2 times the area, with longer columns, changed 54 bindings by 0.012 eV on average (7% of their mean size, and 0.15 eV at most, though some under 0.04 eV rose by half or more), and one by 0.22 eV, or 46% (GaN's N vacancy with a charge of +3, which took another form in the wider cell). But the barrier through the defect, less the clean wall's, fell in 46 of the 47 that have one, on average by about 100% of its mean size, and in nine enough to change its sign. For three defects in PbTiO₃, at 2.25 times the area, those two changes were 27% and 87%. For six at HfO₂'s Pbca wall, at twice the area, they were 7% and 104%, and for a charged vacancy the second changed sign. At another of HfO₂'s (010) walls three bindings fell by 8 to 38%, most for a charged vacancy that had held the wall partway through a step. So barriers, and such bindings, hold only for the cell that is named. Other walls of fluorites, and the niobates, hadn't been compared so. In 16 cases VASP's bindings on the same structures differed by 4% on average. Three times as many shaken copies changed none of 15 defects in AlN, HfO₂ and PbTiO₃ by over 1 meV, but shakes can miss a lower form altogether. Only fluorites can have had such starts, and the method says if they did. ", "series": ["The 180° wall on (100), with the tetragonal pattern kept and the polar layers in register, moving so that each oxygen stays within its own tetrahedron of cations, in ZrO₂, on its own relaxed lattice, with a defect at (0, 0, 0) of the non-polar parent's cell, in a supercell of 192 sites, changing the defect", "The 180° wall on (100), with the tetragonal pattern kept and the polar layers in register, moving so that each oxygen stays within its own tetrahedron of cations, with La in place of a cation, with a charge of −1, at (0, 0, 0) of the non-polar parent's cell, in a supercell of 192 sites, changing the crystal"], "lab_check": "No measured wall energy, barrier or binding energy was found for HfO₂ or ZrO₂, so these values are unchecked. Of the first twelve 180° walls calculated in Hf₀.₅Zr₀.₅O₂, the main method's lowest is the one that is locally Pbca, which is the one that has been imaged (PMC8814215). That is a weak test, since earlier calculations agree. A preprint's line scans find more La at two of HfO₂'s walls than in the domains (arXiv:2603.15041), and our mark, set beforehand, was that La paired with a vacancy binds by over 0.05 eV at more than half of the walls. It does so at four of the six that were calculated, one of them by only 0.07 eV, and the other two give no binding, since the vacancy hops. That too is weak, as it tests only a sign, and our rule for telling a hop was settled after those runs.", "doubts": ["A free wall's step shifts one domain by 0.6 Å against the other. The fixed cell hinders that, which favours places midway through a step.", "Some of these results are doubtful; see the notes after them."], "frame": "The wall lies in the xy plane, with the domain A above it and B below, and a step moves it upwards, so that B grows. From the non-polar parent, A's cations are shifted against its anions towards +x, and B's towards −x, and at a 90° wall both towards +z as well. A row is a line of atoms along x.", "meanings": "The binding energy is how far the lowest of the wall's places lies below the defect deep in the domain that it prefers. It's about zero or negative for a defect that repels the wall. The highest climb is the largest rise from any place to a later one as the wall passes, where steps beyond those calculated are taken to have the clean barrier.", "binding_energy_eV": {"r²SCAN+rVV10": 0.154, "r²SCAN": 0.158, "PBEsol": 0.142, "LDA": 0.137, "HSE06": 0.155}, "energy_deep_in_B_less_that_deep_in_A_eV": {"r²SCAN+rVV10": 0.008, "r²SCAN": 0.007, "PBEsol": 0.007, "LDA": 0.007, "HSE06": 0.006}, "clean_wall's_barrier_eV": {"r²SCAN+rVV10": 0.171, "r²SCAN": 0.182, "PBEsol": 0.198, "LDA": 0.186, "HSE06": 0.21}, "highest_climb_to_pass_the_defect_upwards_and_downwards_eV": {"r²SCAN+rVV10": [0.333, 0.325], "r²SCAN": [0.347, 0.34], "PBEsol": [0.347, 0.34], "LDA": [0.329, 0.323], "HSE06": [0.37, 0.365]}, "agreement": "The methods agree on the sign of the defect's binding energy to the wall, and span 13% of the largest value. The methods agree on the sign of the highest climb to pass the defect, in the harder direction, less the clean wall's barrier, and span 13% of the largest value.", "as_the_wall_passes": {"states": ["defect deep in A", "wall 6.6 Å below the defect", "top of band 1", "wall 3.9 Å below the defect", "top of band 2", "wall 0.5 Å below the defect", "top of band 3", "wall 1.3 Å above the defect", "top of band 4", "wall 3.9 Å above the defect", "top of band 5", "wall 6.6 Å above the defect", "defect deep in B"], "energies_eV": {"r²SCAN+rVV10": [0.0, -0.033, 0.11, -0.154, 0.019, 0.012, 0.013, 0.008, 0.018, -0.154, 0.107, -0.032, 0.008], "r²SCAN": [0.0, -0.036, 0.115, -0.156, 0.041, 0.012, 0.011, 0.016, 0.04, -0.158, 0.112, -0.034, 0.007], "PBEsol": [0.0, -0.032, 0.141, -0.142, 0.048, 0.032, 0.033, 0.024, 0.049, -0.142, 0.141, -0.03, 0.007], "LDA": [0.0, -0.031, 0.126, -0.137, 0.011, 0.021, 0.025, 0.003, 0.012, -0.135, 0.125, -0.029, 0.007], "HSE06": [0.0, -0.038, 0.135, -0.154, 0.068, 0.026, 0.024, 0.032, 0.067, -0.155, 0.132, -0.037, 0.006]}}, "in_r²SCAN+rVV10": {"clean_wall_energy_mJ_per_m2": 215, "single_domain": {"lattice_Å": {"a": 5.271, "b": 5.06, "c": 5.083}, "change_of_polarisation_as_the_wall_passes_by_Berry_phases_µC_per_cm2": 107.4}, "deep_in_A": {"La in place of Zr": {"distances_to_the_nearest_counter_ions_Å": [2.22, 2.31, 2.38, 2.41, 2.42, 2.46, 2.46, 3.01], "Bader_charge": 2.14}, "furthest_move_of_a_host_atom": "O, by 0.33 Å"}, "deep_in_B": {"La in place of Zr": {"distances_to_the_nearest_counter_ions_Å": [2.22, 2.31, 2.38, 2.41, 2.42, 2.46, 2.46, 3.02], "Bader_charge": 2.14}, "furthest_move_of_a_host_atom": "O, by 0.33 Å"}, "at_the_lowest_of_the_wall's_places": {"La in place of Zr": {"distances_to_the_nearest_counter_ions_Å": [2.25, 2.33, 2.37, 2.37, 2.45, 2.47, 2.49, 2.77], "Bader_charge": 2.15}, "furthest_move_of_a_host_atom": "O, by 0.33 Å"}}, "from_the_last_filled_level_to_the_first_empty_one_on_the_k-mesh_deep_in_A_deep_in_B_and_at_the_lowest_place_eV": {"about": "The charged sheet bends the bands across this cell, which can narrow these by 1 eV or more, and in a squat cell its images can widen them. So they're neither the crystal's gap nor a lone defect's level.", "r²SCAN+rVV10": [3.86, 3.82, 3.82], "HSE06": [4.94, 4.9, 4.9], "with_the_walls_and_no_defect": {"r²SCAN+rVV10": 4.37, "HSE06": 5.52}}, "structure_in_r²SCAN+rVV10": {"about": "The atoms within 3.9 Å of the defect at the lowest of the wall's places, in Å from it.", "atoms": ["La 0.000 0.000 0.000", "O -1.029 -1.717 1.038", "O 1.333 1.270 1.423", "O 2.063 -0.906 -0.734", "O -0.842 -0.950 -2.006", "O -1.349 1.596 -1.283", "O -1.350 1.199 1.683", "O 1.308 1.546 -1.450", "O 1.502 -1.408 1.859", "O -3.237 -0.834 -0.653", "Zr 2.446 2.499 0.211", "Zr -2.524 2.469 0.215", "Zr 2.572 0.144 -2.433", "Zr -2.595 0.165 -2.443", "O -0.736 3.415 0.761", "Zr 0.003 2.520 2.628", "Zr 2.559 -2.592 0.215", "Zr -2.637 -2.561 0.211", "Zr -0.024 2.491 -2.761", "Zr -0.057 -2.684 2.577", "Zr -0.020 -2.579 -2.762", "Zr 2.433 0.093 2.891", "Zr -2.583 0.095 2.902"]}, "notes_on_the_results": {"doubts": ["From 1 of its places all or part of the flat wall leant or moved, as it relaxed or in the search for lower forms.", "The clean barrier in this cell is 16% below that of the same wall in its narrowest cell, for equal areas."]}, "run_times": ["r²SCAN+rVV10 relaxation of the unit cell in our DFT code, with starts or steps proposed by the learned potential PET-MAD, and its Berry phases (12 atoms): 42 s on 8 vCPUs (AMD EPYC).", "r²SCAN+rVV10 relaxations and elastic bands of a clean wall in our DFT code, with starts or steps proposed by the learned potential PET-MAD and a rough term for long-range fields (96 atoms): 1,447 s on 16 vCPUs (Intel Xeon).", "r²SCAN+rVV10 single points in our DFT code, with a search for lower electronic states, 3 runs (96 to 192 atoms): 951 to 5,339 s each on 16 vCPUs (Intel Xeon).", "r²SCAN+rVV10 relaxations and elastic bands of the clean wall in the defect's cell, in our DFT code, with starts or steps proposed by the learned potential PET-MAD (192 atoms): 2,774 s on 32 vCPUs (Intel Xeon).", "r²SCAN+rVV10 relaxations of the defect with the wall at one place, in our DFT code, with starts or steps proposed by the learned potential PET-MAD, 8 runs (192 atoms): 177 to 2,056 s each on 16 vCPUs (AMD EPYC, Intel Xeon).", "r²SCAN+rVV10 relaxations in our DFT code, where the defect's forms at the wall's places differed, from each other's (192 atoms): 1,619 s on 16 vCPUs (Intel Xeon).", "a search by the learned potential PET-MAD for forms of the defect with one anion moved far, and r²SCAN+rVV10 relaxations in our DFT code of any low ones, 8 runs: 94 to 159 s each on 16 vCPUs (AMD EPYC, Intel Xeon).", "r²SCAN+rVV10 elastic bands of one step of the wall, in our DFT code, with starts or steps proposed by the learned potential PET-MAD, 5 runs (192 atoms): 816 to 3,850 s each on 16 vCPUs (AMD EPYC, Intel Xeon).", "r²SCAN relaxation of the unit cell in our DFT code, with starts or steps proposed by the learned potential PET-MAD, and its Berry phases (12 atoms): 49 s on 8 vCPUs (AMD EPYC).", "r²SCAN single points in our DFT code, with a search for lower electronic states, 2 runs (192 atoms): 1,492 to 2,349 s each on 16 vCPUs (Intel Xeon).", "PBEsol relaxation of the unit cell in our DFT code, with starts or steps proposed by the learned potential PET-MAD, and its Berry phases (12 atoms): 51 s on 8 vCPUs (AMD EPYC).", "PBEsol single points in our DFT code, with a search for lower electronic states, 2 runs (192 atoms): 254 to 1,586 s each on 16 vCPUs (Intel Xeon).", "LDA relaxation of the unit cell in our DFT code, with starts or steps proposed by the learned potential PET-MAD, and its Berry phases (12 atoms): 42 s on 8 vCPUs (AMD EPYC).", "LDA single points in our DFT code, with a search for lower electronic states, 2 runs (192 atoms): 717 to 853 s each on 16 vCPUs (AMD EPYC, Intel Xeon).", "HSE06 relaxation of the unit cell in our DFT code, with starts or steps proposed by the learned potential PET-MAD (12 atoms): 51 s on 8 vCPUs (AMD EPYC).", "HSE06 single points in our DFT code, with a search for lower electronic states, 2 runs (192 atoms): 2,935 to 6,187 s each on 32 vCPUs (AMD EPYC, Intel Xeon)."]}